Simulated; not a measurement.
{"formula": "Mg3Ni2Pd", "space_group": "P4/mmm", "property": "plasma frequency and Fermi velocity", "method": {"name": "r²SCAN", "program": "The DFT code and BoltzTraP2 26.3.1", "known_error": "In our tests on 28 metals, its plasma frequencies missed the measured ones by 13% in the median and were mostly too high, most of all in the magnets Fe and FeSn, at 1.7 and 2.6 times the measured."}, "notes": ["BoltzTraP2 interpolated the bands from 3728 irreducible k-points. The sums over the Fermi surface are at 300 K, without spin–orbit coupling. The plasma frequency is Drude's, unscreened. All electrons are taken to have one mean free path λ, which isn't calculated. Correlations that make electrons heavier are left out.", "These are the figures of the magnetic order that is given, and can change much with that order."], "caution": "The crystal's structure or ground state is in some doubt; see the notes after the results.", "values": {"plasma_frequency_eV": 5.98, "rms_fermi_velocity_1e5_m_per_s": 8.21, "resistivity_times_mean_free_path_1e-16_ohm_m2": 11.8, "lowest_plasma_frequency_eV": 5.93, "highest_plasma_frequency_eV": 6.01, "resistivity_times_mean_free_path_along_best_axis_1e-16_ohm_m2": 11.4, "resistivity_times_mean_free_path_along_worst_axis_1e-16_ohm_m2": 12.8, "spin_polarisation_of_current_percent": 37}, "structure": {"cell": {"a": 3.063, "c": 9.211}, "sites": [["Mg", "1a", 0, 0, 0], ["Mg", "2g", 0, 0, 0.3235], ["Ni", "2h", 0.5, 0.5, 0.1599], ["Pd", "1d", 0.5, 0.5, 0.5]], "relaxed_in": "r²SCAN", "starting_structure": "a calculated one from the Alexandria database"}, "ground_state": {"method": "r²SCAN", "program": "dft", "energy_above_hull_meV_per_atom": 54, "magnetic_order": "ferromagnetic"}, "notes_on_the_results": {"notes": ["The plasma frequency is 6.01 eV in the ab plane and 5.93 along c, with a root mean square of 5.98.", "The resistivity times λ is 11.4 × 10⁻¹⁶ Ω m² in the ab plane and 12.8 along c, with a harmonic mean of 11.8.", "The mean plasma frequency is 4.96 eV for the majority spin and 3.35 eV for the minority spin, which add in squares. In these sums the two spins have 0.20 and 0.10 states per eV and atom, with root-mean-square velocities of 8.31 and 8.01 × 10⁵ m/s. With one relaxation time, the current's spin polarisation is 37%, in favour of the majority spin.", "The remaining notes are on the crystal's structure and ground state.", "DFT often gives a metal weak moments that the real one lacks, so this one's may not be real."]}, "run_times": {"this_property": ["r²SCAN single point with band energies (6 atoms, 1,024 k-points, bands at 98 k-points, spin-polarised): 28 s on 4 vCPUs (AMD EPYC).", "r²SCAN single point with band energies, 13 runs (6 atoms, 1,024 k-points, spin-polarised): from 12 s (bands at 528 k-points) to 23 s (bands at 745 k-points) on 16 vCPUs, summing to 3.4 min.", "BoltzTraP2, band interpolation and Boltzmann transport, 4 runs (6 atoms, 15 bands): from 21 s (528 irreducible k-points) to 45 s (1,397 irreducible k-points) on 4 vCPUs (AMD EPYC), summing to 2.1 min.", "BoltzTraP2, band interpolation and Boltzmann transport (6 atoms, 15 bands, 3,728 irreducible k-points): 77 s on 32 vCPUs (Intel Xeon).", "Together these used 1.8 vCPU-hours."]}}